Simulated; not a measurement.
{"formula": "MgZr2Ru5Si2", "space_group": "P4/mbm", "property": "electric field gradients and quadrupole couplings", "method": {"name": "r²SCAN", "program": "dft", "known_error": "In our tests on 74 crystals, 83 quadrupole couplings of various elements lay typically 10% from the measured ones, and within 25% four times in five, though small ones can be far off."}, "notes": ["The gradients are for atoms at rest. Vzz is the tensor's principal value of largest size. A coupling is the size of eQVzz/h, for the isotope's tabulated quadrupole moment Q (Stone, IAEA, INDC(NDS)-0833, 2021). A site's number counts its element's sites in the structure's order."], "caution": "Some of these results are doubtful; see the notes after them.", "values": {"sites": {"Mg": {"Vzz_1e21_V_per_m2": -0.01}, "Zr": {"Vzz_1e21_V_per_m2": -4.82, "asymmetry": 0.92, "isotope": "91Zr", "quadrupole_coupling_size_MHz": 20.5, "highest_NQR_line_MHz": 5.5}, "Ru1": {"Vzz_1e21_V_per_m2": 10.7, "asymmetry": 0.02, "isotope": "101Ru", "quadrupole_coupling_size_MHz": 119, "highest_NQR_line_MHz": 35.6}, "Ru2": {"Vzz_1e21_V_per_m2": -3.64, "asymmetry": 0.85, "isotope": "101Ru", "quadrupole_coupling_size_MHz": 40.4, "highest_NQR_line_MHz": 11.0}, "Si": {"Vzz_1e21_V_per_m2": 1.07, "asymmetry": 0.06}}}, "structure": {"cell": {"a": 9.721, "c": 3.239}, "sites": [["Mg", "2a", 0, 0, 0], ["Zr", "4g", 0.1733, 0.6733, 0], ["Ru", "2c", 0, 0.5, 0.5], ["Ru", "8j", 0.0681, 0.2112, 0.5], ["Si", "4g", 0.372, 0.872, 0]], "relaxed_in": "r²SCAN", "starting_structure": "a calculated one from the Alexandria database"}, "ground_state": {"method": "r²SCAN", "program": "dft", "energy_above_hull_meV_per_atom": 34, "magnetic_order": "none"}, "notes_on_the_results": {"notes": ["At Mg, a coarser mesh of k-points changes the gradient by 64%.", "At Zr, Ru1, Ru2 and Si, a coarser mesh of k-points may change the gradient by up to a quarter, or by 0.04 × 10²¹ V/m² where it is small.", "At Mg the asymmetry comes out as 0.00, with Vzz along c, and 25Mg's coupling and highest NQR line as 0.072 and 0.022 MHz. Only Vzz is given as a value, and it shows only that the gradient is near zero, since in a metal so small a one may be mostly the k-mesh's noise.", "Where the asymmetry is near 1, Vzz's sign and axis say little."]}, "run_times": {"this_property": ["r²SCAN single point with electric field gradients, 2 runs (20 atoms): 22 s (288 k-points) and 31 s (600 k-points) on 16 vCPUs (Intel Xeon)."]}}